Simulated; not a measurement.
{"material": "amorphous Si₈₉La₁₁ oxynitride with 65% N", "nominal_atomic_percent": {"La": 4.46, "N": 38.66, "O": 20.82, "Si": 36.06}, "how_its_cells_were_made": "The learned potential PET-MAD-S 1.6 cooled 6 melts of about 100 atoms (starting temperature 3700 to 4300 K) at 81 to 95 K/ps, with its pressure corrected to DFT's, to 45% of their starting temperature, and then to 300 K in a few ps. VASP, in r²SCAN+rVV10 without spin, then relaxed each glass's atoms and volume at 0 K. Springs kept the hot anions from pairing. So fast a quench leaves more disorder than a real glass has, and the composition may really crystallise or unmix.", "cell": "Number 4 of 6. One cell's values scatter about the glass's.", "atoms_in_the_cell": {"La": 4, "N": 38, "O": 21, "Si": 36}, "structure": {"method": "A learned potential's quench, last relaxed in r²SCAN+rVV10 by our DFT code.", "cubic_cell_side_angstrom": 10.764, "positions_angstrom": {"La": [[6.53, 5.68, 4.35], [9.16, 0.3, 8.71], [6.66, 9.07, 2.62], [4.05, 0.86, 1.61]], "N": [[0.81, 6.0, 10.44], [1.21, 1.4, 2.94], [2.02, 0.52, 5.52], [0.62, 3.25, 0.57], [6.14, 10.76, 1.13], [6.21, 10.19, 9.09], [1.94, 9.9, 1.2], [8.04, 10.03, 4.52], [7.0, 7.49, 8.23], [4.83, 5.18, 1.65], [2.13, 1.09, 9.76], [3.85, 5.39, 4.14], [2.8, 8.47, 5.93], [4.13, 0.76, 7.49], [3.08, 7.27, 1.68], [10.56, 2.26, 8.72], [7.27, 4.27, 2.65], [5.4, 5.3, 9.04], [7.15, 0.69, 6.9], [6.35, 3.02, 8.09], [10.05, 1.3, 4.92], [6.02, 3.69, 0.11], [0.7, 3.25, 5.52], [5.1, 2.64, 2.8], [3.65, 2.81, 5.34], [9.68, 7.2, 8.8], [4.37, 7.23, 7.3], [9.18, 4.33, 4.45], [0.04, 0.88, 0.45], [5.76, 9.49, 6.4], [1.83, 9.31, 3.53], [8.88, 6.97, 3.65], [8.79, 3.01, 6.81], [9.69, 5.2, 1.71], [1.91, 5.14, 1.85], [7.64, 1.58, 10.02], [0.04, 4.84, 7.8], [0.16, 9.44, 9.69]], "O": [[3.65, 3.18, 8.51], [3.4, 5.61, 10.29], [8.62, 6.45, 6.25], [9.52, 2.58, 2.41], [9.87, 7.77, 0.97], [1.57, 7.06, 8.09], [6.47, 2.81, 5.28], [4.76, 1.32, 10.05], [8.52, 4.08, 9.31], [8.23, 9.0, 10.15], [8.52, 9.1, 7.02], [4.74, 0.75, 4.79], [2.45, 5.33, 6.45], [0.31, 6.02, 5.37], [4.92, 4.71, 6.52], [5.4, 7.72, 4.61], [7.41, 7.14, 1.54], [4.3, 9.5, 2.59], [10.15, 10.21, 2.87], [5.4, 7.8, 9.98], [0.02, 9.56, 5.38]], "Si": [[4.92, 5.06, 10.69], [6.32, 0.6, 10.38], [7.18, 2.4, 6.74], [8.89, 4.06, 2.73], [9.71, 2.94, 5.36], [3.41, 5.66, 2.56], [0.97, 10.42, 2.56], [5.67, 10.73, 7.57], [9.66, 3.58, 8.23], [7.41, 9.94, 6.03], [4.66, 8.3, 5.92], [5.12, 2.32, 4.41], [1.67, 9.57, 5.18], [3.55, 1.17, 5.9], [6.75, 8.65, 9.5], [0.44, 4.88, 1.01], [9.52, 6.04, 4.86], [0.11, 2.05, 1.7], [0.7, 2.11, 10.08], [0.98, 1.68, 4.72], [5.9, 3.8, 1.85], [3.59, 1.57, 8.94], [9.78, 8.31, 10.2], [0.85, 4.77, 6.28], [8.53, 7.49, 7.53], [2.3, 6.24, 0.52], [5.46, 6.88, 8.56], [5.01, 4.02, 8.02], [8.94, 6.79, 1.95], [7.18, 3.14, 9.67], [1.14, 10.47, 10.56], [0.32, 6.24, 8.81], [2.89, 8.81, 2.26], [9.66, 10.42, 4.45], [2.71, 7.12, 7.0], [3.65, 4.51, 5.48]]}}, "density": {"method": "The volume that VASP's r²SCAN+rVV10 gave after the learned potential's quench.", "known_error": "It was 4% from the measured density (root mean square) in 45 oxide glasses and dense films.", "g_per_cm3": 3.24}, "thermal_conductivity": {"method": "Calculated by the harmonic theory of Allen and Feldman, in r²SCAN+rVV10 without spin, by our plane-wave PAW DFT code. That relaxed the cell's atoms again at its volume, to 0.003 eV/Å, and found its force constants by perturbation theory, at 500 eV and Γ. They were interpolated to 4×4×4 wavevectors, with the long-ranged forces of the Born charges. A mode's diffusivity sums its couplings to the others by the heat flux, and we gave that sum's delta function a Gaussian's standard deviation of 1.7 meV, which is four spacings of the lower half of the modes. The modes have Bose–Einstein statistics, and the structure is frozen at every temperature. Anharmonicity, the long free paths of sound waves, any electrons' heat and a film's interfaces are left out.", "known_error": "It usually reads low, and it failed its check on films. For about 55 bulk oxide glasses at room temperature, it gave a median 0.8 of the measured value, and 0.65 to 1.1 for eight in ten. About a quarter of those were measured as diffusivities, which we multiplied by our own heat capacities. For 19 oxide and nitride films the median was 0.8 too, but that range was 0.5 to 1.6, and it predicted the changes between one laboratory's films no better than assuming none. In–Zn and In–Ga–Zn oxides read 0.45 to 0.75, and no oxide of Hf or Zr could be checked. Other temperatures are nearly unchecked, and the cold values can be much lower still, as Si₃N₄'s was at 100 K.", "at_300_k_w_per_m_k": 1.02, "along_x_y_and_z_at_300_k_w_per_m_k": [1.0, 1.02, 1.04], "by_temperature_w_per_m_k": {"100 K": 0.385, "150 K": 0.613, "200 K": 0.789, "250 K": 0.922, "300 K": 1.02, "400 K": 1.16, "500 K": 1.24, "600 K": 1.3}}, "dielectric_response": {"method": "Perturbation theory in r²SCAN+rVV10 by our DFT code, on a shifted 2×2×2 mesh, with the ions' part from the harmonic modes at Γ. One soft mode can dominate that part in a cell.", "known_error": "These weren't themselves checked against measurements. In 356 oxide cells both constants were a median 2% above those of a method in VASP, whose static constant erred by about 25% against measured oxides. That one was 1.6 to 1.8 times too high for five of nine films with much La or Zr, and only 0.4 to 0.6 of the four highest measured constants, those of Nb₂O₅, SrTa₂O₆, LaLuO₃ and a bismuth borate.", "electronic_dielectric_constant": 3.53, "static_dielectric_constant": 8.66, "mean_born_charges_e": {"La": 3.86, "N": -2.36, "O": -1.99, "Si": 3.22}}, "run_times": ["r²SCAN+rVV10 relaxation, perturbation theory with a field and Allen–Feldman sums in our DFT code (99 atoms): 349 s on 16 vCPUs (AMD EPYC)."]}